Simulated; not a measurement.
{"formula": "Ba2MnIrO6", "space_group": "Fm-3m", "property": "magnetic ordering temperature, exchange couplings and magnons", "method": {"name": "r²SCAN linear response, with a classical Monte Carlo", "program": "The DFT code and UppASD 6.0.2", "known_error": "On insulators it came within a fifth of the measured ordering temperature for 10 of 16 in our first test, but within a quarter for only 3 of 11 in a second, where it gave 0.5 to 5 times the measured one."}, "notes": ["The spins are turned slightly, with all the electrons free to relax, and the energy is mapped on E = −Σ J e·e over pairs of unit vectors, so a positive J favours parallel spins.", "The response is on a k-mesh of 729 points, with 112 empty bands and a smearing of 0.1 eV.", "The response leaves out the U with which the crystal was relaxed.", "The Curie–Weiss temperature is much rougher than an ordering temperature, and can have the wrong sign where couplings compete.", "The values leave out spin–orbit coupling.", "The remaining notes are on the crystal's structure and ground state.", "With spin–orbit coupling a gap in r²SCAN+U is usually too narrow, so it needn't be nearer the real one than the gap without.", "The magnetic orders were compared without spin–orbit coupling, which is strong on Ir, and can change which is lowest.", "r²SCAN+U can choose the wrong magnetic order, or give one to a crystal that really has none."], "caution": "The crystal's structure or ground state is in some doubt; see the notes after the results.", "values": {"curie_temperature_K": null}, "structure": {"cell": {"a": 8.161}, "sites": [["Ba", "8c", 0.25, 0.25, 0.25], ["Mn", "4a", 0, 0, 0], ["Ir", "4b", 0.5, 0.5, 0.5], ["O", "24e", 0.2622, 0, 0]], "relaxed_in": "r²SCAN+U (U = 1.7 eV on Mn)", "starting_structure": "a calculated one from the Alexandria database"}, "ground_state": {"method": "r²SCAN+U", "program": "dft", "energy_above_hull_meV_per_atom": 21, "magnetic_order": "ferrimagnetic"}, "notes_on_the_results": {"notes": ["Since this calculation closes the gap, none of the figures below is given as a value.", "In this calculation it is a metal, although the ground state has a gap, so what follows are a metal's couplings and may be far from the insulator's. Its spins are Mn 4.00 μB, within atomic spheres. The moments on Ir (0.99 μB) and O (0.14 μB) count as induced, and not as spins.", "The chief couplings in meV, each with the first atom's number of such neighbours: Mn–Mn +3.78 (12 at 5.77 Å), +5.01 (6 at 8.16 Å), −0.06 (24 at 10.00 Å).", "All of one atom's couplings add up to: Mn +73.2 meV. The model fades them out between 7 and 14 Å, and each sum is of the faded ones, though the chief couplings are given whole.", "In the model this order is stable against every small turn, so no spiral, canting or other order lies lower.", "In a classical Monte Carlo (UppASD) it orders at 243 K, against 283 K in mean field. The Curie–Weiss temperature is +283 K.", "Magnons, by UppASD's linear spin-wave theory without anisotropy: their band is 50 meV wide, and the stiffness D of ħω = Dq² is 562 meV Å². That is an exchange stiffness A of 3.3 pJ/m. The stiffness is for the crystal's own net moment, which is 0.50 times the sum of the model's spins. With the two so far apart, neither stiffness is given as a value. The higher magnons would be broadened by the electrons' spin flips.", "The remaining notes are on the crystal's structure and ground state.", "The crystal has moments on Ir, which has no U, and in our tests on such compounds so narrow a gap in r²SCAN+U was typically a seventh of HSE06's."]}, "run_times": {"this_property": ["r²SCAN single point (10 atoms, 5×5×5 k-mesh, spin-polarised, light settings): 9 s on 4 vCPUs (AMD EPYC).", "r²SCAN single point with exchange couplings (10 atoms, 9×9×9 k-mesh, spin-polarised): 1.9 min on 16 vCPUs (AMD EPYC).", "UppASD, classical Heisenberg Monte Carlo temperature scan with the model's ground state and spin waves (1 spin and 39 couplings per cell, supercells of some thousands of spins): 17 s on 16 vCPUs (Intel Xeon).", "Together these used 35 vCPU-minutes."]}}